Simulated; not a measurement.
{"fragment": "Cu(cyclo[CCH2CH2CHCHCH2CH2CH])(hfac)", "formula": "CuC13H12O2F6", "abbreviations": {"hfac": "hexafluoroacetylacetonate, C5HO2F6"}, "face": "θ-CuAl₂(101)", "about": "Part of a network of reactions for the thermal atomic layer deposition of CuAl2 on itself. The slab was cut from the crystal at rev-vdW-DF2's lattice (a = 6.044, c = 4.870 Å), and is 6.3 Å thick, with its lowest 42% of atoms held and Al and Cu outermost. In rev-vdW-DF2 its surface energy is 20% above that of the lowest face that was tried, (001), at chemical potentials midway between those of the film's equilibria with its two neighbouring solids. In rev-vdW-DF2's tests of this slab with Cl, CO and an adatom, a finer k-mesh than the energies' moved an energy of adsorption by up to 0.03 eV (2.5%), a wider cell (where the site was the same) by 0.01 eV (1.1%), and more held layers by 0.11 eV (10.4%), where the percentages are of those energies' mean size. By rev-vdW-DF2's static energies this ending would take up more Al even at the film's Al-poor limit, so a lone fragment here binds to a face that would probably be partly covered. The film is taken to be this form of the crystal, though it may grow in another, or be amorphous.", "method": "Plane-wave PAW DFT. rev-vdW-DF2 made the structures and vibrations, from starts that learned potentials proposed, and r²SCAN+rVV10, optB88-vdW and RPBE are single points on those structures. optB88-vdW is close kin to rev-vdW-DF2, so their agreement shows little, and RPBE has no dispersion, so it binds large fragments too weakly. A star marks what is adsorbed. Each fragment is alone in its cell on a clean face, where a film that grows is crowded and rough. Energies are electronic, with no zero-point energy unless they say so. The slab is Al64Cu32, with its lowest 40 atoms held, in a cell of 1.88 nm² by 25 Å, with a dipole correction. Its k-mesh is 2×2 shifted for structures and 2×2 shifted for energies, which are extrapolated from a Gaussian smearing of 0.2 eV. Each energy had a search for lower electronic states. rev-vdW-DF2's also tested for a magnet, and the other methods have spin only where it found one. Free molecules and solids were relaxed in rev-vdW-DF2 too, in cells and meshes of their own, and each method has one cutoff for them and the slab. Atoms count as bonded within 1.22 times the sum of their covalent radii plus 0.1 Å, and hollows of different stacking aren't told apart. Wavenumbers are with the slab held still, so by the reduced mass the stretch of a bond to one of its atoms is too low, by up to about half where that atom is much the lighter.", "search": "The learned potential PET-MAD relaxed 112 starts, which were made by docking it at random sites. It then tried 96 changes to the lowest. Another learned potential relaxed 144 more starts. DFT relaxed 4 of the proposed structures.", "known_errors": ["Against 9 binding energies of H, O and small molecules on Ru, Rh and Ir, derived from measurements, the mean absolute error was 0.33 eV (29% of the mean size) in rev-vdW-DF2, 0.49 (43%) in r²SCAN+rVV10, 0.33 (29%) in optB88-vdW and 0.29 (25%) in RPBE. In rev-vdW-DF2, all of them were too strong. RPBE's error is mostly that of NH₃ and two alkanes, which it binds too weakly or not at all. In rev-vdW-DF2, 7 differences between them of over 0.2 eV (0.61 on average) were 25% off, and 100% had the right sign. So rev-vdW-DF2 missed our pass mark (0.2 eV and 25%, with differences under 50% off and 85% right in sign). Trends between faces are barely tested. No measured case had a halogen, a precursor or a large ligand, or was on Mo or a compound.", "In all 26 whole reactions that were checked against tabulated enthalpies (of metal halides, carbonyls and RuO₄), all four methods put the way from the gaseous precursor to the film too far uphill, by a mean 1.6 to 1.9 eV a molecule (47% to 57% of the mean size). Their spread doesn't show this error, and how it's shared among the steps is unknown.", "A random 75 early fragments were searched again, about three times as hard and from another seed. In rev-vdW-DF2 that found a state over 0.1 eV lower (3% of a mean formation energy) in 6 of them, by at most 0.8 eV. The larger ones among them had had about 50 to 65 starts on PET-MAD, where later ones have 112."], "first_starts_that_became_something_else_on_PET-MAD": {"Cu(cyclo[CCH2CH2CHCHCH2CH2CH])* + hfac*": 24, "Cu(cyclo[CCH2CH2CHCHCH2CH2CH])(CF2C(O)CHC(CF3)O)* + F*": 8, "Cu(hfac)* + cyclo[CCH2CH2CHCHCH2CH2CH]*": 7, "Cu(cyclo[CCH2CH2CHCHCH2CH2CH])* + CF2C(O)CHC(CF3)O* + F*": 3, "others": 10}, "formation_energy_eV": {"reaction": "Cu(solid) + 13 CH4(g) + 2 H2O(g) + 6 HF(g) → Cu(cyclo[CCH2CH2CHCHCH2CH2CH])(hfac)* + 25 H2(g)", "rev-vdW-DF2": 15.9, "r²SCAN+rVV10": 17.35, "optB88-vdW": 15.21, "RPBE": 21.38, "range": "6.17 eV, 35% of their mean size (2.14 eV without RPBE)", "signs": "agree"}, "in_rev-vdW-DF2": {"bonded": "Cu to 2 Al and 1 Cu; C to 1 Al and 1 Cu; O to 1 Al (×2); C to 1 Al", "bonds_to_the_slab_Å": {"Cu1–Cu(s)": [2.61], "Cu1–Al(s)": [2.89, 2.93], "C2–Al(s)": [2.06], "C2–Cu(s)": [2.3], "O21–Al(s)": [1.87], "C25–Al(s)": [2.19], "O26–Al(s)": [1.78]}, "own_bonds_Å": {"Cu1–C2": 2.36, "Cu1–C3": 2.08, "C2–C3": 1.4, "C3–C5": 1.51, "C5–C8": 1.54, "C8–C11": 1.51, "C11–C13": 1.36, "C13–C15": 1.5, "C2–C18": 1.52, "C15–C18": 1.55, "Cu1–O21": 2.17, "O21–C22": 1.37, "C22–C23": 1.35, "C23–C25": 1.48, "Cu1–O26": 2.12, "C25–O26": 1.43, "C25–C27": 1.53, "C27–F28": 1.37, "C27–F29": 1.36, "C27–F30": 1.36, "C22–C31": 1.51, "C31–F32": 1.37, "C31–F33": 1.37, "C31–F34": 1.35}, "bader_charge_e": -2.43, "bader_charges_e": {"Cu1": 0.59, "C2": -0.67, "C3": -0.13, "C5": 0.04, "C8": 0.05, "C11": -0.08, "C13": -0.07, "C15": 0.04, "C18": 0.04, "O21": -1.3, "C22": 0.52, "C23": -0.02, "C25": 0.06, "O26": -1.31, "C27": 1.67, "F28": -0.62, "F29": -0.65, "F30": -0.66, "C31": 1.7, "F32": -0.62, "F33": -0.64, "F34": -0.63}, "work_function_eV": {"clean": 4.58, "with_it": 4.28}, "d_band_centre_of_the_bonded_atoms_when_clean_eV": -3.3, "largest_move_of_a_slab_atom_Å": 0.62, "poses_and_their_eV_above_it_on_the_structures_mesh": [["Cu to 2 Al and 1 Cu; C to 1 Al and 1 Cu; O to 1 Al (×2); C to 1 Al", 0.0], ["Cu to 2 Al and 1 Cu; C to 1 Al and 1 Cu; O to 1 Al (×2); C to 1 Cu", 0.1], ["Cu to 1 Al and 1 Cu; C to 1 Al (×2); O to 1 Al (×2)", 0.17], ["Cu to 2 Al and 1 Cu; C to 1 Al and 1 Cu (×2); O to 1 Al (×2)", 0.19]], "structure_Å": "Cu1 0.00 0.00 1.75; C2 -1.36 1.92 1.58; C3 -0.03 2.06 2.00; H4 0.70 2.34 1.22; C5 0.51 2.32 3.38; H6 1.60 2.13 3.34; H7 0.41 3.40 3.61; C8 -0.11 1.48 4.52; H9 0.59 1.48 5.37; H10 -1.03 1.95 4.89; C11 -0.39 0.06 4.12; H12 0.36 -0.70 4.38; C13 -1.55 -0.38 3.56; H14 -1.66 -1.45 3.42; C15 -2.75 0.44 3.19; H16 -3.41 0.55 4.07; H17 -3.34 -0.13 2.45; C18 -2.49 1.85 2.60; H19 -2.29 2.58 3.41; H20 -3.43 2.18 2.13; O21 2.11 -0.51 1.85; C22 2.43 -1.62 2.58; C23 1.80 -2.81 2.55; H24 2.22 -3.60 3.18; C25 0.58 -3.19 1.81; O26 -0.24 -2.08 1.41; C27 -0.25 -4.08 2.73; F28 -0.44 -3.52 3.97; F29 0.36 -5.28 2.95; F30 -1.50 -4.32 2.25; C31 3.62 -1.38 3.47; F32 3.34 -0.44 4.42; F33 4.68 -0.89 2.76; F34 4.05 -2.49 4.11; Al(s) 0.87 0.70 -0.96; Cu(s) -1.63 0.52 -0.22; Al(s) -1.15 -1.89 -0.11; Al(s) -1.71 3.06 -0.10; Al(s) 3.03 -0.30 0.24; Al(s) 1.19 -4.08 -0.11"}, "run_times": ["a search for a fragment's poses with the learned potential PET-MAD (130 atoms): 2,171 s on 16 vCPUs (AMD EPYC).", "relaxations with a learned potential, and not DFT (130 atoms): 47 s on one shared H100.", "rev-vdW-DF2 relaxation of a slab, 5 runs (96 to 130 atoms): 142 to 1,326 s each on 16 vCPUs (AMD EPYC, Intel Xeon).", "rev-vdW-DF2 single point on a slab, with a search for lower electronic states, 3 runs (96 to 130 atoms): 40 to 200 s each on 16 vCPUs (AMD EPYC, Intel Xeon).", "r²SCAN+rVV10 single point on a slab, with a search for lower electronic states, 2 runs (96 to 130 atoms): 129 to 136 s each on 16 vCPUs (AMD EPYC, Intel Xeon).", "optB88-vdW single point on a slab, with a search for lower electronic states, 2 runs (96 to 130 atoms): 31 to 109 s each on 16 vCPUs (AMD EPYC, Intel Xeon).", "RPBE single point on a slab, with a search for lower electronic states, 2 runs (96 to 130 atoms): 27 to 118 s each on 16 vCPUs (AMD EPYC, Intel Xeon).", "rev-vdW-DF2 force constants of an adsorbate by finite differences in the DFT code, 6 runs (130 atoms): 695 to 2,243 s each on 16 vCPUs (AMD EPYC, Intel Xeon)."]}